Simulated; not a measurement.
{"formula": "Ag3SbSe2S2", "space_group": "C2", "property": "doping limits", "method": {"name": "r²SCAN+rVV10 supercells of the charged native defects, at one k-point, corrected for their size, and set against HSE06's band edges", "program": "VASP 6.6.1, with our DFT code for the band edges and the permittivity, and pydefect 0.10.1 for the correction", "known_error": "Where two crystals' limits differed by 0.75 eV or more, the one with the lower value had reached the higher measured carrier density in 26 of 26 p-type pairs, mostly against three oxides, and 36 of 47 n-type ones, and in wide gaps the limits can be too hopeful by 0.7 eV or more."}, "notes": ["The limits are from vacancies of Ag, Sb, Se and S; interstitial Ag, Sb, Se and S; the antisites S on Ag, S on Sb, Se on Ag, Se on Sb, Ag on S, Ag on Se, Sb on Ag, Ag on Sb, Sb on S and Sb on Se. Net charges are in brackets, with any spin. With its electrons paired, each is taken at its usual charges, or, if it has none, at growing charges of both signs, up to one that is too great for it, and beyond 4 only as far as its ions' full charges lead. Unpaired electrons are tried where one of those states has a level for them. A listed state needn't be the defect's stable one anywhere in the gap, and at a high charge may include carriers that the host traps beside it. The supercell has 48 atoms, and its images lie 10.7 Å apart. There, at one mean-value k-point, away from Γ, VASP relaxed 67 defect structures with PBEsol, and then, with r²SCAN+rVV10, each defect's best at each charge that it held. A relaxation stops, often at its first step in the second functional, once it is predicted to gain under 4 meV more in the first or 8 meV in the second, and that gain is counted. One that runs out of steps may have up to 50 meV left. The size correction (after Kumagai and Oba) uses a static permittivity of 10.7 to 14.6 by axis.", "A limit is the Fermi level at which the first of these native defects costs nothing, and says nothing of whether a dopant dissolves or is shallow.", "The remaining notes are on the crystal's structure and ground state.", "r²SCAN+rVV10 puts Cu's and Ag's filled d levels too high, so such a compound's gap is typically 0.6 to 1.1 eV too narrow, and can close."], "caution": "The crystal's structure or ground state is in some doubt; see the notes after the results.", "values": {"host_band_gap_eV": 1.08, "p_type_limit_above_valence_band_eV": null, "n_type_limit_below_conduction_band_eV": 0.02, "growth_for_these_limits": "the best for each doping"}, "structure": {"cell": {"a": 12.639, "b": 5.698, "c": 6.149, "beta": 118.61}, "sites": [["Ag", "2a", 0, 0, 0], ["Ag", "4c", 0.2191, 0.3434, 0.2694], ["Sb", "2b", 0, 0.4438, 0.5], ["Se", "4c", 0.1435, 0.169, 0.8354], ["S", "4c", 0.1099, 0.6717, 0.3511]], "relaxed_in": "r²SCAN+rVV10", "starting_structure": "a calculated one from the Open Quantum Materials Database"}, "ground_state": {"method": "r²SCAN+rVV10", "program": "our DFT code", "energy_above_hull_meV_per_atom": 42, "magnetic_order": "none"}, "notes_on_the_results": {"notes": ["Aligned by the mean electrostatic potential, HSE06's valence-band top lies 0.38 eV below r²SCAN+rVV10's, and its conduction-band bottom 0.17 eV above r²SCAN+rVV10's, whose gap is 0.53 eV with the supercell's settings. These values leave out spin–orbit coupling, which hardly changes the ground state's gap. The chemical potentials are bounded by the crystal's competing phases, calculated in our DFT code with r²SCAN+rVV10 at 0 K. Any lower form of its own formula is ignored. These energies put the crystal 42 meV per atom above its competing phases of other formulas, so it is taken as level with them, which narrows the chemical potentials' range or fixes them.", "p-type limit: not settled, since the whole cell rearranged around interstitial Sb (5+) and Sb on Ag (4+), which might pin first. The structures that did settle put it at 0.06 eV or more, counted from the valence-band top into the gap. With the Fermi level at that value, interstitial Ag (+) costs nothing. This is with chemical potentials, counted from the elements at 0 K, of −0.16 eV for Ag, −0.66 eV for Sb, −0.05 eV for Se and −0.11 eV for S, in equilibrium with solid AgSe₂ (structure by analogy), solid Ag₃SbS₃ from the Materials Project, solid AgSbSe₂ (structure by analogy), solid Ag₂Se from the Materials Project and solid AgSbS₂ from the Materials Project. The limit depends on how stable solid AgSe₂ really is, for which only a predicted structure was used.", "In that growth, with the Fermi level at the valence-band top, the formation energies, in the order in which the donors would pin it, are −0.06 eV for interstitial Ag (+), 0.34 eV for Sb on Ag (2+), 1.04 eV for interstitial Sb (3+), 0.36 eV for Ag on S (+), 0.92 eV for Ag on S (2+, spin 1/2), 1.96 eV for Se on Ag (3+), 1.41 eV for Se on Ag (2+, spin 1/2), 1.45 eV for S on Ag (2+, spin 1/2), 0.75 eV for Ag on Se (+), 0.96 eV for Se on Ag (+), 1.04 eV for S on Ag (+), 1.07 eV for Se on Sb (+) and 1.30 eV for S on Sb (+). Where a defect costs more at a greater charge, by these energies it never takes that charge with the Fermi level in the gap. Interstitial Ag (+) has 2 S at 2.61 to 2.65 Å, 2 Se at 2.73 to 2.81 Å, 3 Ag at 2.82 to 2.94 Å and 1 Sb at 3.16 Å, and one Ag atom has moved 0.7 Å away from it.", "n-type limit: 0.02 eV, counted from the conduction-band bottom into the gap. With the Fermi level there, the Ag vacancy (−) costs nothing. By HSE06's edges that is too near the edge to tell whether n-type doping is hindered. This is with chemical potentials, counted from the elements at 0 K, of −0.16 eV for Ag, −0.66 eV for Sb, −0.05 eV for Se and −0.11 eV for S, in equilibrium with solid AgSe₂ (structure by analogy), solid Ag₃SbS₃ from the Materials Project, solid Ag₂Se from the Materials Project and solid AgSbS₂ from the Materials Project. The limit depends on how stable solid AgSe₂ really is, for which only a predicted structure was used.", "In that growth, with the Fermi level at the conduction-band bottom, the formation energies, in the order in which the acceptors would pin it, are −0.02 eV for the Ag vacancy (−), 1.19 eV for the Se vacancy (2−), 2.04 eV for Ag on Sb (3−, spin 1/2), 2.97 eV for Ag on Sb (4−), 1.57 eV for Ag on Sb (2−), 1.71 eV for interstitial Se (2−), 1.05 eV for the Se vacancy (−, spin 1/2), 1.10 eV for Sb on Se (−), 1.18 eV for Ag on Se (−), 1.43 eV for Ag on S (−), 1.50 eV for interstitial Se (−, spin 1/2), 1.71 eV for Ag on Sb (−, spin 1/2) and 1.86 eV for Sb on S (−). Where a defect costs more at a greater charge, by these energies it never takes that charge with the Fermi level in the gap. For the S vacancy (2−), the Sb vacancy (5−), interstitial S (2−), a lower form of interstitial Se (2−), Ag on S (3−) and Ag on Se (3−) there is only a rough estimate from PBEsol, by which each would pin the Fermi level later. Around the Ag vacancy (−), its 2 nearest S (at first 2.51 Å away) move about 0.2 Å inwards, and its 2 nearest Se (at first 2.57 to 2.82 Å away) move by 0.2 to 0.4 Å inwards.", "The S vacancy (2+), the S vacancy (+), the Se vacancy (2+), the Se vacancy (+), interstitial Ag (2+), interstitial Sb (2+), S on Ag (3+), Ag on S (3+), Ag on Se (3+) and Ag on Se (2+) are left out, since each doesn't hold that charge here, and takes electrons from the valence band or from distant atoms. Whether a defect holds a charge was tested only in PBEsol or r²SCAN, so a state that is left out might be held with the Fermi level between r²SCAN's band edge and HSE06's. A hole or an electron in a wide orbital that is made of a band's own states is taken to move with that band's edge from r²SCAN to HSE06. The formation energies above include that change, which is 0.38 eV for S on Ag (2+, spin 1/2), 0.75 eV for Se on Ag (3+), 0.38 eV for Se on Ag (2+, spin 1/2) and 0.38 eV for Ag on S (2+, spin 1/2).", "The remaining notes are on the crystal's structure and ground state.", "The crystal's relaxation moved far from the starting structure."]}, "run_times": {"this_property": ["Our DFT code, r²SCAN single point, 2 runs (8 atoms): 22 s (200 k-points) and 46 s (48 k-points) on 4 vCPUs.", "Our DFT code, r²SCAN single point with band energies (8 atoms, 120 k-points, bands at 172 k-points): 19 s on 16 vCPUs (AMD EPYC).", "Our DFT code, r²SCAN single point with band energies (8 atoms, 120 k-points, bands at 5 k-points): 25 s on 4 vCPUs (AMD EPYC).", "Our DFT code, HSE06 single point with band energies (8 atoms, 75 k-points, bands at 2 k-points): 96 s on 16 vCPUs (AMD EPYC).", "Our DFT code, r²SCAN single point with band energies (8 atoms, 5×5×5 k-mesh, bands at 4 k-points): 16 s on 4 vCPUs (AMD EPYC).", "Our DFT code, r²SCAN DFPT Γ-point phonons, permittivity and Born charges with their ground state (8 atoms, 200 k-points, further k-points of its own for the field's response): 2.3 min on 16 vCPUs (AMD EPYC).", "pydefect, finite-size charge corrections, 96 runs: 2 to 4 s each on 4 vCPUs (AMD EPYC), summing to 4.0 min.", "Its runs, timed or not, include those on the perfect crystal, and any on an element, but not those behind its hull of competing phases."]}}